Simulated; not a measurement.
{"formula": "BiIn3S4", "space_group": "Cc", "property": "point defect", "of": {"defect": "Sn on Bi's site"}, "method": {"name": "HSE06 supercell at one k-point, with the atoms held where r²SCAN+rVV10 left them after a search in PBEsol, and corrected for its size", "program": "VASP 6.6.1, with our DFT code for the band gap and the permittivities, and pydefect 0.10.1 for the correction", "known_error": "Only two deep acceptors' levels were checked, which were 0.06 and 0.13 eV deeper than measured."}, "notes": ["Charges from +3 to −1 were calculated, in a supercell of 48 atoms whose images lie 10.4 Å apart. There, at one mean-value k-point, away from Γ, VASP relaxed 16 defect structures with PBEsol, and then, with r²SCAN+rVV10, the best at each charge that the defect held. A relaxation stops, often at its first step in the second functional, once it is predicted to gain under 4 meV more in the first or 8 meV in the second, and that gain is counted. One that runs out of steps may have up to 50 meV left. The size correction (after Kumagai and Oba) uses a static permittivity of 15 to 21 by axis.", "This Sn has no valence electron left to give once the defect's charge is −1, so at +1 and +3 the further holes are on the host's atoms. Only the nearest neighbours are listed, so longer bonds may be left out.", "The remaining notes are on the crystal's structure and ground state.", "With spin–orbit coupling a gap in r²SCAN+rVV10 is usually too narrow, so it needn't be nearer the real one than the gap without."], "caution": "Some of these results are doubtful; see the notes after them.", "structure": {"cell": {"a": 13.401, "b": 7.148, "c": 8.696, "beta": 102.54}, "sites": [["Bi", "4a", 0, 0.0901, 0], ["In", "4a", 0.0297, 0.3911, 0.7802], ["In", "4a", 0.278, 0.0822, 0.6333], ["In", "4a", 0.3022, 0.3843, 0.287], ["S", "4a", 0.1734, 0.3974, 0.6315], ["S", "4a", 0.1995, 0.0974, 0.3321], ["S", "4a", 0.3701, 0.2204, 0.0705], ["S", "4a", 0.453, 0.2276, 0.7365]], "relaxed_in": "r²SCAN+rVV10", "starting_structure": "a calculated one from the Alexandria database"}, "values": {"host_band_gap_eV": 1.2, "stable_charges": [3, 1, -1], "further_charges_may_be_stable": true, "transition_levels": [{"charges": "+3/+1", "above_valence_band_eV": 0.53, "below_conduction_band_eV": 0.67}, {"charges": "+1/-1", "above_valence_band_eV": 1.16, "below_conduction_band_eV": 0.04}]}, "ground_state": {"method": "r²SCAN+rVV10", "program": "our DFT code", "energy_above_hull_meV_per_atom": 118, "magnetic_order": "none"}, "notes_on_the_results": {"notes": ["VASP then ran HSE06 on five of the defect's structures and on the perfect cell, with the atoms held. Those are the states that were stable in r²SCAN or might become so, and the hybrid hasn't tested any other charge. The valence-band top is the perfect cell's highest level, moved by r²SCAN's step from its k-point to the true top, and the gap of 1.2 eV is HSE06's by our DFT code. These values leave out spin–orbit coupling, which narrows the ground state's gap by 0.13 eV.", "As the Fermi level rises through the gap, the defect's charge goes from +3 to +1, then −1. (+3/+1) lies 0.53 eV above the valence-band top and 0.67 eV below the conduction-band bottom. It takes more than one electron at once (negative U), and there the charge +2 lies 0.18 eV higher. (+1/−1) lies 1.16 eV above the valence-band top and 0.04 eV below the conduction-band bottom. It takes more than one electron at once, but there the charge 0 lies 0.03 eV higher by a hydrogen-like estimate, so near that a negative U isn't shown.", "Counting from the valence-band top, the study from r²SCAN+rVV10's energies, in the same gap, has (+3/+1) at 0.48 eV; (+1/−1) at 1.06 eV.", "At a charge of −1, it has 2 S at 2.59 to 3.16 Å and 2 In at 2.87 to 2.99 Å, where Bi had 2 S at 2.62 to 3.29 Å and 2 In at 2.89 to 2.96 Å. At a charge of +1, it has 3 S at 2.57 to 3.12 Å and 1 In at 2.96 Å, where Bi had 1 S at 2.62 Å and 2 In at 2.89 to 2.96 Å (of which 1 In is now 3.81 Å away), and lies 0.6 Å off the site, and one S atom has moved 1.4 Å towards the defect's site. At a charge of +3, it has 5 S at 2.60 to 3.17 Å, where Bi had 1 S at 2.62 Å and 2 In at 2.89 to 2.96 Å (of which 2 In are now 3.45 to 4.03 Å away), and lies 0.9 Å off the site, and one S atom has moved 1.9 Å towards the defect's site.", "At a charge of −1 at least one starting structure didn't settle, or rearranged the whole cell, and is left out.", "The level (+1/−1) lies so near the conduction-band bottom that the charge −1 may not be stable.", "The remaining notes are on the crystal's structure and ground state.", "Spin–orbit coupling narrows the gap in r²SCAN+rVV10 little, if at all. In our tests on such compounds of Pb, Bi or Po, that gap was typically 20 to 30% narrower than HSE06's, which may itself be too wide."]}, "run_times": {"this_property": ["Our DFT code, r²SCAN single point, 2 runs (16 atoms): 21 s (30 k-points) and 37 s (120 k-points) on 4 vCPUs (Intel Xeon).", "Our DFT code, r²SCAN single point with band energies, 3 runs (16 atoms): from 15 s (48 k-points, bands at 4 k-points) to 47 s (72 k-points, bands at 22 k-points) on 4 vCPUs, summing to 1.8 min.", "Our DFT code, HSE06 single point with band energies (16 atoms, 36 k-points, bands at 1 k-point): 1.9 min on 16 vCPUs (AMD EPYC).", "Our DFT code, r²SCAN DFPT Γ-point phonons, permittivity and Born charges with their ground state (16 atoms, 72 k-points, 180-point k-mesh for the density and further k-points of its own for the field's response): 5.4 min on 16 vCPUs (Intel Xeon).", "pydefect, finite-size charge corrections, 21 runs: 2 s each on 4 vCPUs, summing to 42 s.", "Its runs, timed or not, include those on the perfect crystal, and the semilocal search for the defect's structures."]}}